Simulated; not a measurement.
{"material": "amorphous Nb₀.₉Mg₀.₁O₁.₄₃N₀.₆₁ on GaN", "family": "amorphous insulators on GaN and silicon carbide", "design": {"channel": "GaN", "host": "Nb", "guest": "Mg", "share": 0.1, "nitrogen": 0.3}, "what": "one periodic stack of amorphous Nb₀.₉Mg₀.₁O₁.₄₃N₀.₆₁ and GaN(0001), with two interfaces", "formula": "Ga120Mg4Nb33H18N145O58", "method": "Quenched from the melt with the learned potential PET-MAD, and partly relaxed in r²SCAN with the channel's inner planes held. The barriers use this stack's line-up, HSE06 edges for the channel, and dielectric-dependent PBE0 edges for the vibrating glass. The channel is two mirrored halves, whose backs are capped with hydrogen and face each other across a gap.", "check_against_measurements": {"summary": "Barriers for holes were compared with 18 photoemission values from three groups, mostly of simple oxides on GaN. A change of insulator within one group's values was 0.63 eV off, against 1.03 eV for predicting no change, but among the metal oxides alone it was hardly better than predicting no change. Barriers for electrons failed the same check (1.6 eV off, no better than no change), and oxynitrides, the interface's own dipole and the other properties are unchecked.", "properties": {"barrier for holes": {"bar": "missed, with an error in a change of 0.63 eV, where 0.5 was allowed and predicting no change gives 1.03", "least_change_taken_as_resolved": "0.65 eV"}}, "failed": {"barrier for electrons": "an error in a change of 1.63 eV, against a bar of 0.50 and 1.60 for predicting no change"}}, "known_limit": "Against 12 measured cases on GaN and SiC, ten of this method's conduction edges were within about 0.8 eV, as often high as low. MgO's was about 3 eV too low, and that of an oxide of Al and Ti 1.5 eV too high. So a change in the barrier for electrons between insulators was no better than predicting none.", "caveats": ["By our own rule, a cell is partly crystallised if its cations' strongest Bragg peak is over half a perfect crystal's. Glassy ones have 0.15 to 0.4 of it, and some lie between.", "The hybrid's gaps of these glasses can miss those of real films by about 2 eV either way. Silica's is 9.9 eV against a measured 8.9 (Afanas'ev and Stesmans, 2000), and MgO's barriers on GaN are 2.3 eV for holes and 0.1 for electrons, against a measured 1.2 and 2.8 (Supardan and colleagues, 2019)."], "quench_ps": 14.1, "partly_crystallised": false, "strongest_bragg_peak_of_the_cations": 0.183, "barriers_ev": {"electrons": 0.145, "holes": -0.015}, "r2scan_gap_at_one_k_point_ev": 2.204, "largest_force_left_ev_angstrom": 0.062, "structure_from_learned_potential": {"lattice_angstrom": [[9.567, 5.524, 0.0], [-9.567, 5.524, 0.0], [0.0, 0.0, 46.729]], "sites_fractional": [["Ga", 0.9982, 0.4994, 0.5984], ["Ga", 0.1627, 0.8306, 0.6004], ["Ga", 0.9989, 0.0009, 0.5996], ["Ga", 0.1642, 0.3301, 0.5985], ["Ga", 0.3335, 0.6671, 0.5989], ["Ga", 0.3321, 0.168, 0.5986], ["Ga", 0.497, 0.4984, 0.6002], ["Ga", 0.6661, 0.8345, 0.6008], ["Ga", 0.4973, 0.9966, 0.6007], ["Ga", 0.666, 0.3327, 0.5997], ["Ga", 0.8301, 0.6663, 0.602], ["Ga", 0.8319, 0.1655, 0.6012], ["N", 0.166, 0.6666, 0.5858], ["N", 0.3308, 0.9983, 0.5876], ["N", 0.1653, 0.1653, 0.5852], ["N", 0.3315, 0.4991, 0.5862], ["N", 0.5, 0.8324, 0.5862], ["N", 0.5016, 0.3346, 0.5861], ["N", 0.6645, 0.6666, 0.5874], ["N", 0.8311, 0.9989, 0.5864], ["N", 0.664, 0.1644, 0.5872], ["N", 0.8314, 0.5006, 0.5867], ["N", 0.9971, 0.8325, 0.5871], ["N", 0.9963, 0.3315, 0.5863], ["Ga", 0.1668, 0.667, 0.5444], ["Ga", 0.3331, 0.9994, 0.5451], ["Ga", 0.1663, 0.1663, 0.5441], ["Ga", 0.3334, 0.5, 0.5446], ["Ga", 0.5005, 0.8333, 0.5447], ["Ga", 0.5007, 0.334, 0.5446], ["Ga", 0.6668, 0.667, 0.5454], ["Ga", 0.8329, 0.9998, 0.5449], ["Ga", 0.6666, 0.1663, 0.5452], ["Ga", 0.8329, 0.5005, 0.5449], ["Ga", 0.9994, 0.8331, 0.5452], ["Ga", 0.9991, 0.3326, 0.5446], ["N", 0.0, 0.5, 0.5312], ["N", 0.1667, 0.8333, 0.5312], ["N", 0.0, 0.0, 0.5312], ["N", 0.1667, 0.3333, 0.5312], ["N", 0.3333, 0.6667, 0.5312], ["N", 0.3333, 0.1667, 0.5312], ["N", 0.5, 0.5, 0.5312], ["N", 0.6667, 0.8333, 0.5312], ["N", 0.5, 0.0, 0.5312], ["N", 0.6667, 0.3333, 0.5312], ["N", 0.8333, 0.6667, 0.5312], ["N", 0.8333, 0.1667, 0.5312], ["Ga", 0.0, 0.5, 0.4893], ["Ga", 0.1667, 0.8333, 0.4893], ["Ga", 0.0, 0.0, 0.4893], ["Ga", 0.1667, 0.3333, 0.4893], ["Ga", 0.3333, 0.6667, 0.4893], ["Ga", 0.3333, 0.1667, 0.4893], ["Ga", 0.5, 0.5, 0.4893], ["Ga", 0.6667, 0.8333, 0.4893], ["Ga", 0.5, 0.0, 0.4893], ["Ga", 0.6667, 0.3333, 0.4893], ["Ga", 0.8333, 0.6667, 0.4893], ["Ga", 0.8333, 0.1667, 0.4893], ["N", 0.1667, 0.6667, 0.4756], ["N", 0.3333, 1.0, 0.4756], ["N", 0.1667, 0.1667, 0.4756], ["N", 0.3333, 0.5, 0.4756], ["N", 0.5, 0.8333, 0.4756], ["N", 0.5, 0.3333, 0.4756], ["N", 0.6667, 0.6667, 0.4756], ["N", 0.8333, 1.0, 0.4756], ["N", 0.6667, 0.1667, 0.4756], ["N", 0.8333, 0.5, 0.4756], ["N", 0.0, 0.8333, 0.4756], ["N", 1.0, 0.3333, 0.4756], ["Ga", 0.1667, 0.6667, 0.4337], ["Ga", 0.3333, 1.0, 0.4337], ["Ga", 0.1667, 0.1667, 0.4337], ["Ga", 0.3333, 0.5, 0.4337], ["Ga", 0.5, 0.8333, 0.4337], ["Ga", 0.5, 0.3333, 0.4337], ["Ga", 0.6667, 0.6667, 0.4337], ["Ga", 0.8333, 1.0, 0.4337], ["Ga", 0.6667, 0.1667, 0.4337], ["Ga", 0.8333, 0.5, 0.4337], ["Ga", 0.0, 0.8333, 0.4337], ["Ga", 1.0, 0.3333, 0.4337], ["N", 0.0, 0.5, 0.42], ["N", 0.1667, 0.8333, 0.42], ["N", 0.0, 0.0, 0.42], ["N", 0.1667, 0.3333, 0.42], ["N", 0.3333, 0.6667, 0.42], ["N", 0.3333, 0.1667, 0.42], ["N", 0.5, 0.5, 0.42], ["N", 0.6667, 0.8333, 0.42], ["N", 0.5, 0.0, 0.42], ["N", 0.6667, 0.3333, 0.42], ["N", 0.8333, 0.6667, 0.42], ["N", 0.8333, 0.1667, 0.42], ["Ga", 0.0, 0.5, 0.3781], ["Ga", 0.1667, 0.8333, 0.3781], ["Ga", 0.0, 0.0, 0.3781], ["Ga", 0.1667, 0.3333, 0.3781], ["Ga", 0.3333, 0.6667, 0.3781], ["Ga", 0.3333, 0.1667, 0.3781], ["Ga", 0.5, 0.5, 0.3781], ["Ga", 0.6667, 0.8333, 0.3781], ["Ga", 0.5, 0.0, 0.3781], ["Ga", 0.6667, 0.3333, 0.3781], ["Ga", 0.8333, 0.6667, 0.3781], ["Ga", 0.8333, 0.1667, 0.3781], ["N", 0.1667, 0.6667, 0.3644], ["N", 0.3333, 1.0, 0.3644], ["N", 0.1667, 0.1667, 0.3644], ["N", 0.3333, 0.5, 0.3644], ["N", 0.5, 0.8333, 0.3644], ["N", 0.5, 0.3333, 0.3644], ["N", 0.6667, 0.6667, 0.3644], ["N", 0.8333, 1.0, 0.3644], ["N", 0.6667, 0.1667, 0.3644], ["N", 0.8333, 0.5, 0.3644], ["N", 0.0, 0.8333, 0.3644], ["N", 1.0, 0.3333, 0.3644], ["H", 0.3333, 1.0, 0.3426], ["H", 0.1667, 0.1667, 0.3426], ["H", 0.3333, 0.5, 0.3426], ["H", 0.5, 0.8333, 0.3426], ["H", 0.6667, 0.6667, 0.3426], ["H", 0.6667, 0.1667, 0.3426], ["H", 0.8333, 0.5, 0.3426], ["H", 0.0, 0.8333, 0.3426], ["H", 1.0, 0.3333, 0.3426], ["Ga", 0.9979, 0.5065, 0.9983], ["Ga", 0.1693, 0.8358, 0.0017], ["Ga", 0.0029, 0.0014, 0.9978], ["Ga", 0.165, 0.3364, 0.001], ["Ga", 0.3318, 0.6659, 0.9995], ["Ga", 0.3386, 0.1713, 0.001], ["Ga", 0.4964, 0.5011, 0.0004], ["Ga", 0.6649, 0.8368, 0.9997], ["Ga", 0.5014, 0.0038, 0.9982], ["Ga", 0.672, 0.3397, 0.0025], ["Ga", 0.8337, 0.6701, 0.0031], ["Ga", 0.8339, 0.1691, 0.9983], ["N", 0.1664, 0.6665, 0.0145], ["N", 0.3382, 0.0043, 0.0138], ["N", 0.168, 0.1682, 0.0126], ["N", 0.3303, 0.5003, 0.0146], ["N", 0.4988, 0.8365, 0.0124], ["N", 0.5035, 0.3391, 0.0144], ["N", 0.6625, 0.6698, 0.0138], ["N", 0.8352, 0.0023, 0.0127], ["N", 0.668, 0.1676, 0.0131], ["N", 0.8358, 0.505, 0.0155], ["N", 0.0033, 0.8392, 0.0141], ["N", 0.9967, 0.337, 0.0126], ["Ga", 0.1663, 0.6657, 0.0556], ["Ga", 0.3347, 0.0005, 0.0556], ["Ga", 0.1665, 0.1663, 0.0552], ["Ga", 0.3329, 0.5002, 0.0559], ["Ga", 0.4996, 0.8337, 0.055], ["Ga", 0.5006, 0.3345, 0.0559], ["Ga", 0.6654, 0.667, 0.0557], ["Ga", 0.834, 0.0004, 0.0549], ["Ga", 0.6669, 0.166, 0.0553], ["Ga", 0.8346, 0.5006, 0.0564], ["Ga", 0.0011, 0.8349, 0.0558], ["Ga", 0.9991, 0.3342, 0.055], ["N", 0.0, 0.5, 0.0693], ["N", 0.1667, 0.8333, 0.0693], ["N", 0.0, 0.0, 0.0693], ["N", 0.1667, 0.3333, 0.0693], ["N", 0.3333, 0.6667, 0.0693], ["N", 0.3333, 0.1667, 0.0693], ["N", 0.5, 0.5, 0.0693], ["N", 0.6667, 0.8333, 0.0693], ["N", 0.5, 0.0, 0.0693], ["N", 0.6667, 0.3333, 0.0693], ["N", 0.8333, 0.6667, 0.0693], ["N", 0.8333, 0.1667, 0.0693], ["Ga", 0.0, 0.5, 0.1112], ["Ga", 0.1667, 0.8333, 0.1112], ["Ga", 0.0, 0.0, 0.1112], ["Ga", 0.1667, 0.3333, 0.1112], ["Ga", 0.3333, 0.6667, 0.1112], ["Ga", 0.3333, 0.1667, 0.1112], ["Ga", 0.5, 0.5, 0.1112], ["Ga", 0.6667, 0.8333, 0.1112], ["Ga", 0.5, 0.0, 0.1112], ["Ga", 0.6667, 0.3333, 0.1112], ["Ga", 0.8333, 0.6667, 0.1112], ["Ga", 0.8333, 0.1667, 0.1112], ["N", 0.1667, 0.6667, 0.1249], ["N", 0.3333, 1.0, 0.1249], ["N", 0.1667, 0.1667, 0.1249], ["N", 0.3333, 0.5, 0.1249], ["N", 0.5, 0.8333, 0.1249], ["N", 0.5, 0.3333, 0.1249], ["N", 0.6667, 0.6667, 0.1249], ["N", 0.8333, 1.0, 0.1249], ["N", 0.6667, 0.1667, 0.1249], ["N", 0.8333, 0.5, 0.1249], ["N", 0.0, 0.8333, 0.1249], ["N", 1.0, 0.3333, 0.1249], ["Ga", 0.1667, 0.6667, 0.1667], ["Ga", 0.3333, 1.0, 0.1667], ["Ga", 0.1667, 0.1667, 0.1667], ["Ga", 0.3333, 0.5, 0.1667], ["Ga", 0.5, 0.8333, 0.1667], ["Ga", 0.5, 0.3333, 0.1667], ["Ga", 0.6667, 0.6667, 0.1667], ["Ga", 0.8333, 1.0, 0.1667], ["Ga", 0.6667, 0.1667, 0.1667], ["Ga", 0.8333, 0.5, 0.1667], ["Ga", 0.0, 0.8333, 0.1667], ["Ga", 1.0, 0.3333, 0.1667], ["N", 0.0, 0.5, 0.1804], ["N", 0.1667, 0.8333, 0.1804], ["N", 0.0, 0.0, 0.1804], ["N", 0.1667, 0.3333, 0.1804], ["N", 0.3333, 0.6667, 0.1804], ["N", 0.3333, 0.1667, 0.1804], ["N", 0.5, 0.5, 0.1804], ["N", 0.6667, 0.8333, 0.1804], ["N", 0.5, 0.0, 0.1804], ["N", 0.6667, 0.3333, 0.1804], ["N", 0.8333, 0.6667, 0.1804], ["N", 0.8333, 0.1667, 0.1804], ["Ga", 0.0, 0.5, 0.2223], ["Ga", 0.1667, 0.8333, 0.2223], ["Ga", 0.0, 0.0, 0.2223], ["Ga", 0.1667, 0.3333, 0.2223], ["Ga", 0.3333, 0.6667, 0.2223], ["Ga", 0.3333, 0.1667, 0.2223], ["Ga", 0.5, 0.5, 0.2223], ["Ga", 0.6667, 0.8333, 0.2223], ["Ga", 0.5, 0.0, 0.2223], ["Ga", 0.6667, 0.3333, 0.2223], ["Ga", 0.8333, 0.6667, 0.2223], ["Ga", 0.8333, 0.1667, 0.2223], ["N", 0.1667, 0.6667, 0.236], ["N", 0.3333, 1.0, 0.236], ["N", 0.1667, 0.1667, 0.236], ["N", 0.3333, 0.5, 0.236], ["N", 0.5, 0.8333, 0.236], ["N", 0.5, 0.3333, 0.236], ["N", 0.6667, 0.6667, 0.236], ["N", 0.8333, 1.0, 0.236], ["N", 0.6667, 0.1667, 0.236], ["N", 0.8333, 0.5, 0.236], ["N", 0.0, 0.8333, 0.236], ["N", 1.0, 0.3333, 0.236], ["H", 0.3333, 1.0, 0.2578], ["H", 0.1667, 0.1667, 0.2578], ["H", 0.3333, 0.5, 0.2578], ["H", 0.5, 0.8333, 0.2578], ["H", 0.6667, 0.6667, 0.2578], ["H", 0.6667, 0.1667, 0.2578], ["H", 0.8333, 0.5, 0.2578], ["H", 0.0, 0.8333, 0.2578], ["H", 1.0, 0.3333, 0.2578], ["O", 0.6759, 0.3291, 0.6399], ["O", 0.5616, 0.7269, 0.7765], ["O", 0.0517, 0.3488, 0.8028], ["Nb", 0.1604, 0.5062, 0.6608], ["N", 0.8207, 0.6791, 0.9632], ["N", 0.8016, 0.6948, 0.9104], ["Nb", 0.9809, 0.6698, 0.6611], ["Nb", 0.5258, 0.2191, 0.9369], ["N", 0.8241, 0.1391, 0.6415], ["Nb", 0.555, 0.6325, 0.738], ["O", 0.3438, 0.2067, 0.6368], ["N", 0.4176, 0.1163, 0.9039], ["Nb", 0.6807, 0.0314, 0.9307], ["Nb", 0.693, 0.9971, 0.6645], ["N", 0.3154, 0.6456, 0.959], ["O", 0.7306, 0.5536, 0.8562], ["O", 0.4008, 0.9836, 0.8555], ["Nb", 0.3409, 0.5055, 0.9337], ["O", 0.306, 0.4687, 0.6838], ["Nb", 0.8958, 0.1642, 0.7993], ["N", 0.8298, 0.6672, 0.6428], ["O", 0.4216, 0.8713, 0.7987], ["O", 0.5406, 0.0323, 0.957], ["Mg", 0.2525, 0.8548, 0.7807], ["O", 0.5004, 0.4756, 0.821], ["Nb", 0.4752, 0.7486, 0.8081], ["O", 0.4702, 0.5837, 0.9057], ["N", 0.9169, 0.5432, 0.9013], ["O", 0.6621, 0.8345, 0.6413], ["O", 0.0764, 0.7737, 0.8608], ["O", 0.3744, 0.9388, 0.7418], ["Nb", 0.3137, 0.4119, 0.8176], ["O", 0.319, 0.6659, 0.6388], ["Nb", 0.974, 0.5894, 0.7266], ["O", 0.1201, 0.7639, 0.7455], ["O", 0.7, 0.354, 0.9631], ["O", 0.0562, 0.4776, 0.7362], ["O", 0.2541, 0.2696, 0.789], ["O", 0.2934, 0.9516, 0.6872], ["O", 0.5938, 0.6496, 0.6998], ["O", 0.5267, 0.4635, 0.7479], ["O", 0.9762, 0.2565, 0.9033], ["N", 0.6162, 0.9797, 0.8894], ["O", 0.3882, 0.1873, 0.9627], ["O", 0.2285, 0.8122, 0.9093], ["Nb", 0.1753, 0.6783, 0.9421], ["Nb", 0.8525, 0.9691, 0.7341], ["Nb", 0.2882, 0.2319, 0.8814], ["N", 0.0094, 0.7603, 0.6978], ["O", 0.6828, 0.254, 0.8513], ["N", 0.4778, 0.3094, 0.8641], ["Nb", 0.8897, 0.6966, 0.8749], ["O", 0.0423, 0.3421, 0.6854], ["Mg", 0.5908, 0.518, 0.8909], ["O", 0.8222, 0.9778, 0.9119], ["N", 0.9919, 0.9976, 0.9554], ["O", 0.1722, 0.984, 0.7831], ["O", 0.5686, 0.2975, 0.798], ["O", 0.0616, 0.4962, 0.8545], ["O", 0.5939, 0.8015, 0.8425], ["N", 0.1876, 0.6449, 0.6867], ["Nb", 0.0118, 0.1555, 0.666], ["Nb", 0.0059, 0.175, 0.9379], ["O", 0.4893, 0.4977, 0.6399], ["O", 0.682, 0.99, 0.7404], ["Nb", 0.8162, 0.5292, 0.938], ["O", 0.1973, 0.8327, 0.9634], ["N", 0.5118, 0.3366, 0.6872], ["O", 0.8447, 0.4555, 0.8121], ["O", 0.1603, 0.3328, 0.6379], ["Mg", 0.649, 0.6638, 0.6599], ["O", 0.1831, 0.1907, 0.6819], ["Nb", 0.1716, 0.9131, 0.719], ["O", 0.4904, 0.963, 0.6398], ["Nb", 0.0322, 0.5093, 0.8152], ["N", 0.8306, 0.5111, 0.7514], ["N", 0.8457, 0.1565, 0.9563], ["O", 0.1205, 0.679, 0.8002], ["O", 0.0095, 0.5114, 0.6387], ["N", 0.1614, 0.0423, 0.8797], ["O", 0.8575, 0.8424, 0.8621], ["Nb", 0.7474, 0.9368, 0.8638], ["N", 0.5011, 0.8796, 0.6923], ["O", 0.2821, 0.1171, 0.7341], ["O", 0.2322, 0.3206, 0.853], ["O", 0.1453, 0.8016, 0.64], ["N", 0.9493, 0.0697, 0.7701], ["Nb", 0.8243, 0.8301, 0.9417], ["N", 0.187, 0.5391, 0.9115], ["Nb", 0.5477, 0.0254, 0.7253], ["Nb", 0.3512, 0.8305, 0.6685], ["O", 0.2591, 0.305, 0.9153], ["O", 0.673, 0.8553, 0.9579], ["O", 0.8532, 0.4834, 0.6894], ["O", 0.6844, 0.2012, 0.9156], ["O", 0.4527, 0.4903, 0.9619], ["Nb", 0.6739, 0.3236, 0.6786], ["N", 0.3049, 0.5751, 0.8134], ["O", 0.0338, 0.9787, 0.7283], ["O", 0.1742, 0.2914, 0.737], ["O", 0.6501, 0.1429, 0.6865], ["N", 0.6067, 0.2247, 0.7364], ["Nb", 0.5632, 0.1152, 0.8777], ["N", 0.774, 0.2041, 0.7815], ["O", 0.3612, 0.592, 0.7367], ["N", 0.8296, 0.0747, 0.8375], ["O", 0.0088, 0.0348, 0.6382], ["N", 0.9869, 0.5413, 0.9576], ["N", 0.8464, 0.0232, 0.691], ["Mg", 0.46, 0.2847, 0.7296], ["Nb", 0.0203, 0.4445, 0.8933], ["Nb", 0.363, 0.3337, 0.6644], ["O", 0.7625, 0.7863, 0.7416], ["Nb", 0.6144, 0.3761, 0.8355], ["O", 0.1423, 0.322, 0.9606], ["Nb", 0.7096, 0.327, 0.7697], ["Nb", 0.24, 0.9233, 0.8791], ["O", 0.612, 0.4055, 0.9203], ["Nb", 0.198, 0.4461, 0.7205], ["Nb", 0.1538, 0.1145, 0.7641]]}, "structure_after_r2scan": {"lattice_angstrom": [[9.567, 5.524, 0.0], [-9.567, 5.524, 0.0], [0.0, 0.0, 46.729]], "sites_fractional": [["Ga", 0.9997, 0.4982, 0.5989], ["Ga", 0.1641, 0.8296, 0.6007], ["Ga", 0.0006, 0.9998, 0.5996], ["Ga", 0.1652, 0.3289, 0.5986], ["Ga", 0.3344, 0.6656, 0.5992], ["Ga", 0.3333, 0.167, 0.5986], ["Ga", 0.499, 0.4974, 0.6004], ["Ga", 0.6675, 0.8332, 0.6012], ["Ga", 0.4982, 0.9953, 0.6009], ["Ga", 0.6673, 0.3312, 0.5998], ["Ga", 0.8324, 0.6654, 0.6025], ["Ga", 0.8332, 0.1639, 0.6018], ["N", 0.1672, 0.6656, 0.586], ["N", 0.3318, 0.9974, 0.5876], ["N", 0.1667, 0.1646, 0.5852], ["N", 0.3331, 0.4979, 0.5864], ["N", 0.5012, 0.8312, 0.5864], ["N", 0.5032, 0.3338, 0.5861], ["N", 0.6665, 0.6658, 0.5876], ["N", 0.8325, 0.9979, 0.5866], ["N", 0.6653, 0.1629, 0.5874], ["N", 0.833, 0.4994, 0.5869], ["N", 0.9989, 0.8315, 0.5872], ["N", 0.9973, 0.3304, 0.5864], ["Ga", 0.1669, 0.6668, 0.5446], ["Ga", 0.3331, 0.9993, 0.5452], ["Ga", 0.1664, 0.1662, 0.5442], ["Ga", 0.3336, 0.4999, 0.5447], ["Ga", 0.5007, 0.8332, 0.5449], ["Ga", 0.5009, 0.334, 0.5447], ["Ga", 0.6671, 0.667, 0.5456], ["Ga", 0.833, 0.9997, 0.5451], ["Ga", 0.6667, 0.166, 0.5454], ["Ga", 0.8332, 0.5005, 0.5451], ["Ga", 0.9996, 0.8329, 0.5453], ["Ga", 0.9991, 0.3325, 0.5448], ["N", 0.0, 0.5, 0.5312], ["N", 0.1667, 0.8333, 0.5312], ["N", 0.0, 0.0, 0.5312], ["N", 0.1667, 0.3333, 0.5312], ["N", 0.3333, 0.6667, 0.5312], ["N", 0.3333, 0.1667, 0.5312], ["N", 0.5, 0.5, 0.5312], ["N", 0.6667, 0.8333, 0.5312], ["N", 0.5, 0.0, 0.5312], ["N", 0.6667, 0.3333, 0.5312], ["N", 0.8333, 0.6667, 0.5312], ["N", 0.8333, 0.1667, 0.5312], ["Ga", 0.0, 0.5, 0.4893], ["Ga", 0.1667, 0.8333, 0.4893], ["Ga", 0.0, 0.0, 0.4893], ["Ga", 0.1667, 0.3333, 0.4893], ["Ga", 0.3333, 0.6667, 0.4893], ["Ga", 0.3333, 0.1667, 0.4893], ["Ga", 0.5, 0.5, 0.4893], ["Ga", 0.6667, 0.8333, 0.4893], ["Ga", 0.5, 0.0, 0.4893], ["Ga", 0.6667, 0.3333, 0.4893], ["Ga", 0.8333, 0.6667, 0.4893], ["Ga", 0.8333, 0.1667, 0.4893], ["N", 0.1667, 0.6667, 0.4756], ["N", 0.3333, 1.0, 0.4756], ["N", 0.1667, 0.1667, 0.4756], ["N", 0.3333, 0.5, 0.4756], ["N", 0.5, 0.8333, 0.4756], ["N", 0.5, 0.3333, 0.4756], ["N", 0.6667, 0.6667, 0.4756], ["N", 0.8333, 1.0, 0.4756], ["N", 0.6667, 0.1667, 0.4756], ["N", 0.8333, 0.5, 0.4756], ["N", 0.0, 0.8333, 0.4756], ["N", 1.0, 0.3333, 0.4756], ["Ga", 0.1667, 0.6667, 0.4337], ["Ga", 0.3333, 1.0, 0.4337], ["Ga", 0.1667, 0.1667, 0.4337], ["Ga", 0.3333, 0.5, 0.4337], ["Ga", 0.5, 0.8333, 0.4337], ["Ga", 0.5, 0.3333, 0.4337], ["Ga", 0.6667, 0.6667, 0.4337], ["Ga", 0.8333, 1.0, 0.4337], ["Ga", 0.6667, 0.1667, 0.4337], ["Ga", 0.8333, 0.5, 0.4337], ["Ga", 0.0, 0.8333, 0.4337], ["Ga", 1.0, 0.3333, 0.4337], ["N", 0.0, 0.5, 0.42], ["N", 0.1667, 0.8333, 0.42], ["N", 0.0, 0.0, 0.42], ["N", 0.1667, 0.3333, 0.42], ["N", 0.3333, 0.6667, 0.42], ["N", 0.3333, 0.1667, 0.42], ["N", 0.5, 0.5, 0.42], ["N", 0.6667, 0.8333, 0.42], ["N", 0.5, 0.0, 0.42], ["N", 0.6667, 0.3333, 0.42], ["N", 0.8333, 0.6667, 0.42], ["N", 0.8333, 0.1667, 0.42], ["Ga", 0.0, 0.5, 0.3781], ["Ga", 0.1667, 0.8333, 0.3781], ["Ga", 0.0, 0.0, 0.3781], ["Ga", 0.1667, 0.3333, 0.3781], ["Ga", 0.3333, 0.6667, 0.3781], ["Ga", 0.3333, 0.1667, 0.3781], ["Ga", 0.5, 0.5, 0.3781], ["Ga", 0.6667, 0.8333, 0.3781], ["Ga", 0.5, 0.0, 0.3781], ["Ga", 0.6667, 0.3333, 0.3781], ["Ga", 0.8333, 0.6667, 0.3781], ["Ga", 0.8333, 0.1667, 0.3781], ["N", 0.1667, 0.6667, 0.3644], ["N", 0.3333, 1.0, 0.3644], ["N", 0.1667, 0.1667, 0.3644], ["N", 0.3333, 0.5, 0.3644], ["N", 0.5, 0.8333, 0.3644], ["N", 0.5, 0.3333, 0.3644], ["N", 0.6667, 0.6667, 0.3644], ["N", 0.8333, 1.0, 0.3644], ["N", 0.6667, 0.1667, 0.3644], ["N", 0.8333, 0.5, 0.3644], ["N", 0.0, 0.8333, 0.3644], ["N", 1.0, 0.3333, 0.3644], ["H", 0.3333, 1.0, 0.3426], ["H", 0.1667, 0.1667, 0.3426], ["H", 0.3333, 0.5, 0.3426], ["H", 0.5, 0.8333, 0.3426], ["H", 0.6667, 0.6667, 0.3426], ["H", 0.6667, 0.1667, 0.3426], ["H", 0.8333, 0.5, 0.3426], ["H", 0.0, 0.8333, 0.3426], ["H", 1.0, 0.3333, 0.3426], ["Ga", 0.997, 0.505, 0.9988], ["Ga", 0.1695, 0.8339, 0.0012], ["Ga", 0.0032, 0.0008, 0.9979], ["Ga", 0.1647, 0.3353, 0.0011], ["Ga", 0.3297, 0.6637, 0.9989], ["Ga", 0.3385, 0.1702, 0.001], ["Ga", 0.4949, 0.4994, 0.0005], ["Ga", 0.6658, 0.8359, 0.9996], ["Ga", 0.5035, 0.0039, 0.9979], ["Ga", 0.6718, 0.3384, 0.0028], ["Ga", 0.8337, 0.6692, 0.0034], ["Ga", 0.8358, 0.1683, 0.9982], ["N", 0.1664, 0.6656, 0.0145], ["N", 0.3386, 0.0028, 0.0134], ["N", 0.1684, 0.1675, 0.0128], ["N", 0.33, 0.4998, 0.0148], ["N", 0.4986, 0.835, 0.0119], ["N", 0.5032, 0.3379, 0.0146], ["N", 0.6617, 0.6684, 0.0138], ["N", 0.8356, 0.001, 0.0129], ["N", 0.6694, 0.167, 0.0132], ["N", 0.8351, 0.5041, 0.0159], ["N", 0.0043, 0.8385, 0.0141], ["N", 0.9971, 0.3363, 0.013], ["Ga", 0.1664, 0.6657, 0.0555], ["Ga", 0.3347, 0.0002, 0.0553], ["Ga", 0.1665, 0.1663, 0.0552], ["Ga", 0.3327, 0.5003, 0.0558], ["Ga", 0.4993, 0.8335, 0.0547], ["Ga", 0.5005, 0.3345, 0.056], ["Ga", 0.6652, 0.6668, 0.0556], ["Ga", 0.834, 0.0004, 0.0549], ["Ga", 0.6671, 0.1658, 0.0552], ["Ga", 0.8345, 0.5005, 0.0566], ["Ga", 0.0014, 0.835, 0.0557], ["Ga", 0.999, 0.334, 0.055], ["N", 0.0, 0.5, 0.0693], ["N", 0.1667, 0.8333, 0.0693], ["N", 0.0, 0.0, 0.0693], ["N", 0.1667, 0.3333, 0.0693], ["N", 0.3333, 0.6667, 0.0693], ["N", 0.3333, 0.1667, 0.0693], ["N", 0.5, 0.5, 0.0693], ["N", 0.6667, 0.8333, 0.0693], ["N", 0.5, 0.0, 0.0693], ["N", 0.6667, 0.3333, 0.0693], ["N", 0.8333, 0.6667, 0.0693], ["N", 0.8333, 0.1667, 0.0693], ["Ga", 0.0, 0.5, 0.1112], ["Ga", 0.1667, 0.8333, 0.1112], ["Ga", 0.0, 0.0, 0.1112], ["Ga", 0.1667, 0.3333, 0.1112], ["Ga", 0.3333, 0.6667, 0.1112], ["Ga", 0.3333, 0.1667, 0.1112], ["Ga", 0.5, 0.5, 0.1112], ["Ga", 0.6667, 0.8333, 0.1112], ["Ga", 0.5, 0.0, 0.1112], ["Ga", 0.6667, 0.3333, 0.1112], ["Ga", 0.8333, 0.6667, 0.1112], ["Ga", 0.8333, 0.1667, 0.1112], ["N", 0.1667, 0.6667, 0.1249], ["N", 0.3333, 1.0, 0.1249], ["N", 0.1667, 0.1667, 0.1249], ["N", 0.3333, 0.5, 0.1249], ["N", 0.5, 0.8333, 0.1249], ["N", 0.5, 0.3333, 0.1249], ["N", 0.6667, 0.6667, 0.1249], ["N", 0.8333, 1.0, 0.1249], ["N", 0.6667, 0.1667, 0.1249], ["N", 0.8333, 0.5, 0.1249], ["N", 0.0, 0.8333, 0.1249], ["N", 1.0, 0.3333, 0.1249], ["Ga", 0.1667, 0.6667, 0.1667], ["Ga", 0.3333, 1.0, 0.1667], ["Ga", 0.1667, 0.1667, 0.1667], ["Ga", 0.3333, 0.5, 0.1667], ["Ga", 0.5, 0.8333, 0.1667], ["Ga", 0.5, 0.3333, 0.1667], ["Ga", 0.6667, 0.6667, 0.1667], ["Ga", 0.8333, 1.0, 0.1667], ["Ga", 0.6667, 0.1667, 0.1667], ["Ga", 0.8333, 0.5, 0.1667], ["Ga", 0.0, 0.8333, 0.1667], ["Ga", 1.0, 0.3333, 0.1667], ["N", 0.0, 0.5, 0.1804], ["N", 0.1667, 0.8333, 0.1804], ["N", 0.0, 0.0, 0.1804], ["N", 0.1667, 0.3333, 0.1804], ["N", 0.3333, 0.6667, 0.1804], ["N", 0.3333, 0.1667, 0.1804], ["N", 0.5, 0.5, 0.1804], ["N", 0.6667, 0.8333, 0.1804], ["N", 0.5, 0.0, 0.1804], ["N", 0.6667, 0.3333, 0.1804], ["N", 0.8333, 0.6667, 0.1804], ["N", 0.8333, 0.1667, 0.1804], ["Ga", 0.0, 0.5, 0.2223], ["Ga", 0.1667, 0.8333, 0.2223], ["Ga", 0.0, 0.0, 0.2223], ["Ga", 0.1667, 0.3333, 0.2223], ["Ga", 0.3333, 0.6667, 0.2223], ["Ga", 0.3333, 0.1667, 0.2223], ["Ga", 0.5, 0.5, 0.2223], ["Ga", 0.6667, 0.8333, 0.2223], ["Ga", 0.5, 0.0, 0.2223], ["Ga", 0.6667, 0.3333, 0.2223], ["Ga", 0.8333, 0.6667, 0.2223], ["Ga", 0.8333, 0.1667, 0.2223], ["N", 0.1667, 0.6667, 0.236], ["N", 0.3333, 1.0, 0.236], ["N", 0.1667, 0.1667, 0.236], ["N", 0.3333, 0.5, 0.236], ["N", 0.5, 0.8333, 0.236], ["N", 0.5, 0.3333, 0.236], ["N", 0.6667, 0.6667, 0.236], ["N", 0.8333, 1.0, 0.236], ["N", 0.6667, 0.1667, 0.236], ["N", 0.8333, 0.5, 0.236], ["N", 0.0, 0.8333, 0.236], ["N", 1.0, 0.3333, 0.236], ["H", 0.3333, 1.0, 0.2578], ["H", 0.1667, 0.1667, 0.2578], ["H", 0.3333, 0.5, 0.2578], ["H", 0.5, 0.8333, 0.2578], ["H", 0.6667, 0.6667, 0.2578], ["H", 0.6667, 0.1667, 0.2578], ["H", 0.8333, 0.5, 0.2578], ["H", 0.0, 0.8333, 0.2578], ["H", 1.0, 0.3333, 0.2578], ["O", 0.6801, 0.3242, 0.6397], ["O", 0.5691, 0.7191, 0.7772], ["O", 0.0562, 0.3486, 0.8044], ["Nb", 0.1636, 0.5019, 0.6612], ["N", 0.8235, 0.6794, 0.9637], ["N", 0.7944, 0.6912, 0.9103], ["Nb", 0.9843, 0.6657, 0.6614], ["Nb", 0.5249, 0.2174, 0.9371], ["N", 0.8313, 0.1377, 0.6419], ["Nb", 0.568, 0.6261, 0.7391], ["O", 0.3488, 0.2047, 0.6368], ["N", 0.4151, 0.1114, 0.9043], ["Nb", 0.6961, 0.046, 0.9316], ["Nb", 0.7028, 0.9964, 0.6655], ["N", 0.3058, 0.6352, 0.9587], ["O", 0.7357, 0.5515, 0.8571], ["O", 0.4097, 0.9793, 0.856], ["Nb", 0.3243, 0.4863, 0.9348], ["O", 0.3151, 0.4662, 0.6834], ["Nb", 0.906, 0.163, 0.7992], ["N", 0.834, 0.6645, 0.6433], ["O", 0.4251, 0.8613, 0.7993], ["O", 0.5484, 0.037, 0.9572], ["Mg", 0.2553, 0.8419, 0.7808], ["O", 0.5084, 0.472, 0.8208], ["Nb", 0.4842, 0.743, 0.8089], ["O", 0.4463, 0.5443, 0.9051], ["N", 0.9258, 0.5497, 0.9036], ["O", 0.6655, 0.8325, 0.6416], ["O", 0.0812, 0.7723, 0.8621], ["O", 0.3749, 0.9238, 0.742], ["Nb", 0.3192, 0.4048, 0.8189], ["O", 0.3223, 0.6611, 0.639], ["Nb", 0.9813, 0.5767, 0.7267], ["O", 0.1206, 0.7511, 0.7462], ["O", 0.6971, 0.3535, 0.9637], ["O", 0.0688, 0.4703, 0.7368], ["O", 0.2486, 0.2558, 0.7911], ["O", 0.2984, 0.9445, 0.6883], ["O", 0.6048, 0.6448, 0.7008], ["O", 0.5418, 0.4569, 0.7487], ["O", 0.9558, 0.2431, 0.9036], ["N", 0.6338, 0.9906, 0.8895], ["O", 0.3867, 0.1846, 0.9629], ["O", 0.2356, 0.8071, 0.9091], ["Nb", 0.1657, 0.6684, 0.9409], ["Nb", 0.8585, 0.9627, 0.7345], ["Nb", 0.2951, 0.2253, 0.8831], ["N", 0.0152, 0.7527, 0.6984], ["O", 0.6924, 0.2538, 0.852], ["N", 0.4854, 0.3073, 0.8642], ["Nb", 0.8933, 0.6961, 0.875], ["O", 0.0507, 0.3381, 0.686], ["Mg", 0.5928, 0.5146, 0.8902], ["O", 0.8341, 0.9785, 0.9122], ["N", 0.9939, 0.9977, 0.9557], ["O", 0.1733, 0.9716, 0.7826], ["O", 0.5646, 0.2816, 0.7988], ["O", 0.0439, 0.4872, 0.8541], ["O", 0.6041, 0.8018, 0.8434], ["N", 0.1908, 0.6384, 0.6875], ["Nb", 0.0205, 0.1529, 0.6659], ["Nb", 0.0169, 0.1691, 0.936], ["O", 0.4956, 0.4958, 0.6401], ["O", 0.6864, 0.9812, 0.7403], ["Nb", 0.8128, 0.529, 0.939], ["O", 0.1912, 0.8225, 0.963], ["N", 0.5178, 0.3298, 0.6874], ["O", 0.8314, 0.4564, 0.8123], ["O", 0.1603, 0.3284, 0.6378], ["Mg", 0.6539, 0.662, 0.6605], ["O", 0.1914, 0.1895, 0.6821], ["Nb", 0.1759, 0.9034, 0.72], ["O", 0.4887, 0.9612, 0.6398], ["Nb", 0.0168, 0.4984, 0.8148], ["N", 0.8388, 0.4955, 0.7518], ["N", 0.854, 0.1563, 0.9569], ["O", 0.1193, 0.6693, 0.8015], ["O", 0.0125, 0.5084, 0.6391], ["N", 0.1686, 0.0416, 0.8774], ["O", 0.8698, 0.846, 0.8634], ["Nb", 0.7576, 0.9396, 0.864], ["N", 0.5056, 0.8709, 0.6919], ["O", 0.2881, 0.109, 0.7348], ["O", 0.2458, 0.3224, 0.8551], ["O", 0.1483, 0.7985, 0.6402], ["N", 0.9556, 0.0681, 0.7694], ["Nb", 0.823, 0.8267, 0.9409], ["N", 0.1753, 0.5204, 0.9115], ["Nb", 0.5496, 0.0147, 0.7255], ["Nb", 0.3572, 0.8268, 0.6682], ["O", 0.2262, 0.2758, 0.9166], ["O", 0.6773, 0.8536, 0.9581], ["O", 0.8574, 0.4764, 0.6896], ["O", 0.6848, 0.2069, 0.9157], ["O", 0.4459, 0.4819, 0.9623], ["Nb", 0.6798, 0.3171, 0.6783], ["N", 0.3155, 0.5701, 0.8147], ["O", 0.0394, 0.9727, 0.7281], ["O", 0.1954, 0.2898, 0.7373], ["O", 0.653, 0.1363, 0.6875], ["N", 0.6035, 0.2088, 0.7378], ["Nb", 0.5709, 0.1187, 0.8776], ["N", 0.7799, 0.2021, 0.7827], ["O", 0.3742, 0.5862, 0.7369], ["N", 0.8416, 0.0742, 0.8368], ["O", 0.0153, 0.0305, 0.6383], ["N", 0.9816, 0.5357, 0.9588], ["N", 0.8549, 0.0214, 0.691], ["Mg", 0.4636, 0.2779, 0.7296], ["Nb", 0.0091, 0.4337, 0.8932], ["Nb", 0.3714, 0.3315, 0.6646], ["O", 0.773, 0.7808, 0.7432], ["Nb", 0.6183, 0.3743, 0.8347], ["O", 0.1433, 0.3193, 0.9613], ["Nb", 0.7067, 0.3159, 0.7702], ["Nb", 0.25, 0.9222, 0.8793], ["O", 0.611, 0.404, 0.9206], ["Nb", 0.2116, 0.4418, 0.7207], ["Nb", 0.1599, 0.1071, 0.7643]]}, "definitions": "The barrier for holes is the channel's valence edge less the insulator's, and that for electrons is the insulator's conduction edge less the channel's. By our own rule, the glass's valence edge passes over one filled level for every 20 anions, which in oxides usually puts it 0.2 to 0.7 eV under the highest, and with nitrogen can put it further. Its conduction edge passes over up to as many empty levels that are spread over fewer than ten atoms.", "run_times": ["r²SCAN and HSE06 on the channel's crystal (4 atoms): 11 s on 16 vCPUs (Intel Xeon).", "melt, quench and vibrations of the glass with PET-MAD, 6 runs (104 atoms): 1,866 to 2,511 s each on 4 vCPUs (AMD EPYC).", "r²SCAN relaxation of the glass in the DFT code, 6 runs (104 atoms): 157 to 691 s each on 16 vCPUs (AMD EPYC, Intel Xeon).", "levels of the glass in the DFT code, once with HSE06 and twice with dielectric-dependent PBE0, 6 runs (104 atoms): 271 to 419 s each on 16 vCPUs (AMD EPYC, Intel Xeon).", "melt and quench of the insulator on the channel with PET-MAD, 10 runs (288 atoms): 889 to 1,727 s each on 16 vCPUs (AMD EPYC, Intel Xeon).", "r²SCAN relaxation of the stack in the DFT code, 10 runs (378 atoms): 453 to 1,367 s each on 16 vCPUs (AMD EPYC, Intel Xeon)."]}